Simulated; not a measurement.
{"formula": "Ce3Os4Ge13", "space_group": "P4_2mc", "property": "a calculation that gave no result", "of": {"calculation": "small strains"}, "method": {"name": "small strains, for the crystal as relaxed in r²SCAN", "program": "The DFT code for the ground state"}, "notes": ["The remaining notes are on the crystal's structure and ground state.", "r²SCAN leaves the 4f electron of trivalent Ce at the Fermi level, which can make an insulator a metal. A partly filled 4f shell has several states in r²SCAN, and a calculation can end in one that is up to 0.1 eV per atom above the lowest.", "r²SCAN can give a metal moments that are too large, or that the real one lacks, and can choose the wrong order."], "caution": "The crystal's structure or ground state is in some doubt; see the notes after the results.", "structure": {"cell": {"a": 9.055, "c": 9.109}, "sites": [["Ce", "2a", 0, 0, 0], ["Ce", "4e", 0.2498, 0.5, 0.2439], ["Os", "8f", 0.2493, 0.2514, 0.4951], ["Ge", "2c", 0, 0.5, 0.7645], ["Ge", "4d", 0.3382, 0, 0.9149], ["Ge", "4d", 0.3575, 0, 0.5326], ["Ge", "4e", 0.252, 0.5, 0.6162], ["Ge", "4e", 0.3273, 0.5, 0.901], ["Ge", "8f", 0.146, 0.2017, 0.7449]], "relaxed_in": "r²SCAN", "starting_structure": "a calculated one from the Materials Project"}, "ground_state": {"method": "r²SCAN", "program": "dft", "energy_above_hull_meV_per_atom": 51, "magnetic_order": "antiferromagnetic", "kind_of_order_is_decided_in_this_method": false}, "notes_on_the_results": {"notes": ["A strained cell's calculation didn't finish.", "The remaining notes are on the crystal's structure and ground state.", "The crystal's relaxation moved far from the starting structure.", "The crystal's relaxation began in space group Pm-3n with 40 atoms in the primitive cell, and didn't keep that symmetry.", "The magnetic order is undecided, since the lowest states are too close to rank with confidence."]}, "run_times": {"this_calculation": ["r²SCAN relaxation in a fixed cell for the elastic constants, unfinished (40 atoms, 6×6×6 k-mesh, spin-polarised): 5.0 h on 32 vCPUs (Intel Xeon)."]}}